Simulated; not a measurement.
{"fragment": "BO", "formula": "BO", "face": "NiSi₂(111)", "about": "Part of a survey of atoms and small clusters of C, B, Si and P, some with N or O, which a precursor or co-reactant might leave in the thermal atomic layer deposition of NiSi2 on itself. The slab was cut from the crystal at rev-vdW-DF2's lattice (a = 5.437 Å), and is 10.9 Å thick, with its lowest 50% of atoms held and Si outermost. In rev-vdW-DF2 it had the lowest surface energy of 18 endings of 9 low-index faces that aren't polar, each in its smallest cell, at chemical potentials midway between those of the film's equilibria with its two neighbouring solids. In rev-vdW-DF2's tests of this slab with Cl, CO and an adatom, a finer k-mesh than the energies' moved an energy of adsorption by up to 0.02 eV (2.5%), a wider cell (where the site was the same) by 0.009 eV (1.1%), and more held layers by 0.01 eV (1.2%), where the percentages are of those energies' mean size.", "method": "Plane-wave PAW DFT. rev-vdW-DF2 made the structures and vibrations, from starts that learned potentials proposed, and r²SCAN+rVV10, optB88-vdW and RPBE are single points on those structures. optB88-vdW is close kin to rev-vdW-DF2, so their agreement shows little, and RPBE has no dispersion, so it binds large fragments too weakly. A star marks what is adsorbed. Each fragment is alone in its cell on a clean face, where a film that grows is crowded and rough. Energies are electronic, with no zero-point energy unless they say so. The slab is Ni36Si72, with its lowest 54 atoms held, in a cell of 1.15 nm² by 27.5 Å, with a dipole correction. Its k-mesh is 2×2 shifted for structures and 3×3 shifted for energies, which are extrapolated from a Gaussian smearing of 0.2 eV. Each energy had a search for lower electronic states. rev-vdW-DF2's also tested for a magnet, and the other methods have spin only where it found one. Free molecules and solids were relaxed in rev-vdW-DF2 too, in cells and meshes of their own, and each method has one cutoff for them and the slab. Atoms count as bonded within 1.22 times the sum of their covalent radii plus 0.1 Å, and hollows of different stacking aren't told apart. Wavenumbers are with the slab held still, so by the reduced mass the stretch of a bond to one of its atoms is too low, by up to about half where that atom is much the lighter.", "search": "The learned potential PET-MAD relaxed 40 starts, which were made by docking it at random sites. It then tried 16 changes to the lowest. Another learned potential relaxed 48 more starts. DFT relaxed 4 of the proposed structures.", "known_errors": ["Against 9 binding energies of H, O and small molecules on Ru, Rh and Ir, derived from measurements, the mean absolute error was 0.33 eV (29% of the mean size) in rev-vdW-DF2, 0.49 (43%) in r²SCAN+rVV10, 0.33 (29%) in optB88-vdW and 0.29 (25%) in RPBE. In rev-vdW-DF2, all of them were too strong. RPBE's error is mostly that of NH₃ and two alkanes, which it binds too weakly or not at all. In rev-vdW-DF2, 7 differences between them of over 0.2 eV (0.61 on average) were 25% off, and 100% had the right sign. So rev-vdW-DF2 missed our pass mark (0.2 eV and 25%, with differences under 50% off and 85% right in sign). Trends between faces are barely tested. No measured case had a halogen, a precursor or a large ligand, or was on Mo or a compound.", "No measured case had B, Si, P, a bare cluster or a C–C scission, and the error in an energy of formation grows with each atom.", "A random 75 early fragments were searched again, about three times as hard and from another seed. In rev-vdW-DF2 that found a state over 0.1 eV lower (3% of a mean formation energy) in 6 of them, by at most 0.8 eV. The larger ones among them had had about 50 to 65 starts on PET-MAD, where later ones have 112."], "formation_energy_eV": {"reaction": "BH3(g) + H2O(g) → BO* + 2.5 H2(g)", "rev-vdW-DF2": -1.34, "r²SCAN+rVV10": -1.25, "optB88-vdW": -1.35, "RPBE": -0.87, "range": "0.48 eV, 40% of their mean size (0.10 eV without RPBE)", "signs": "agree"}, "in_rev-vdW-DF2": {"bonded": "B to 1 Ni and 3 Si; O to 1 Si", "bonds_to_the_slab_Å": {"B1–Ni(s)": [2.03], "B1–Si(s)": [2.17, 2.17, 2.4], "O2–Si(s)": [1.74]}, "own_bonds_Å": {"B1–O2": 1.39}, "bader_charge_e": -1.03, "bader_charges_e": {"B1": 0.54, "O2": -1.57}, "work_function_eV": {"clean": 4.74, "with_it": 4.99}, "d_band_centre_of_the_bonded_atoms_when_clean_eV": -2.67, "largest_move_of_a_slab_atom_Å": 0.37, "poses_and_their_eV_above_it_on_the_structures_mesh": [["B to 1 Ni and 2 Si; O to 1 Si", -0.03], ["B to 1 Ni and 3 Si; O to 1 Si", 0.0], ["B to 1 Si", 0.04]], "structure_Å": "B1 0.00 0.00 0.94; O2 0.00 1.27 1.49; Ni(s) 0.00 0.11 -1.09; Si(s) 0.00 2.22 0.03; Si(s) 1.76 -0.99 0.15; Si(s) -1.77 -0.99 0.15"}, "run_times": ["a search for a fragment's poses with the learned potential PET-MAD (110 atoms): 260 s on 16 vCPUs (Intel Xeon).", "relaxations with a learned potential, and not DFT (110 atoms): 6 s on one shared H100.", "rev-vdW-DF2 relaxation of a slab, 5 runs (108 to 110 atoms): 33 to 131 s each on 16 vCPUs (AMD EPYC).", "rev-vdW-DF2 single point on a slab, with a search for lower electronic states, 4 runs (108 to 110 atoms): 26 to 327 s each on 16 vCPUs (AMD EPYC).", "r²SCAN+rVV10 single point on a slab, with a search for lower electronic states, 2 runs (108 to 110 atoms): 128 to 180 s each on 16 vCPUs (AMD EPYC).", "optB88-vdW single point on a slab, with a search for lower electronic states, 2 runs (108 to 110 atoms): 47 to 96 s each on 16 vCPUs (AMD EPYC, Intel Xeon).", "RPBE single point on a slab, with a search for lower electronic states, 2 runs (108 to 110 atoms): 45 to 56 s each on 16 vCPUs (AMD EPYC).", "rev-vdW-DF2 force constants of an adsorbate by finite differences in the DFT code (110 atoms): 231 s on 16 vCPUs (AMD EPYC)."]}